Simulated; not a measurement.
{"formula": "MgPd15Sb4", "space_group": "P4/mmm", "property": "Bader charges", "method": {"name": "r²SCAN, with Bader's analysis of the density", "program": "our DFT code", "known_error": "In our tests on over 100 crystals, our DFT code's and VASP's mean charges of an element differed by 0.01 e in the median, and by about 0.3 e at most, in perchlorates, where our DFT code's match a calculation with all the electrons."}, "notes": ["Sites are numbered by element in the order of the structure's list, and are given only where an element's atoms differ by 0.05 e or more.", "A Bader charge is not an oxidation state: in a salt it's usually smaller, and in an alloy it also counts how the atoms share the space.", "Our own script averages the atoms' charges, and gives any maximum of the density on a bond between two like atoms of a non-metal or metalloid to those atoms.", "Electrons between the atoms, as in an electride, count as an atom's unless the density has a maximum there.", "The values leave out spin–orbit coupling."], "values": {"mean_charges_e": {"Mg": 1.6, "Pd": -0.28, "Sb": 0.65}, "charges_of_unlike_sites_e": {"Pd1": -0.55, "Pd2": -0.2, "Pd3": -0.21, "Pd4": -0.2, "Pd5": -0.41, "Pd6": -0.2}, "mean_basin_volumes_Å3": {"Mg": 5.5, "Pd": 16.5, "Sb": 17.1}}, "structure": {"cell": {"a": 4.015, "c": 19.908}, "sites": [["Mg", "1a", 0, 0, 0], ["Pd", "1c", 0.5, 0.5, 0], ["Pd", "2e", 0, 0.5, 0.5], ["Pd", "2h", 0.5, 0.5, 0.2013], ["Pd", "2h", 0.5, 0.5, 0.4002], ["Pd", "4i", 0, 0.5, 0.0981], ["Pd", "4i", 0, 0.5, 0.2993], ["Sb", "2g", 0, 0, 0.1911], ["Sb", "2g", 0, 0, 0.3975]], "relaxed_in": "r²SCAN", "starting_structure": "a calculated one from the Alexandria database"}, "ground_state": {"method": "r²SCAN", "program": "our DFT code", "energy_above_hull_meV_per_atom": 35, "magnetic_order": "none"}, "run_times": {"this_property": ["Our DFT code, r²SCAN single point with Bader charges (20 atoms, 676 k-points): 19 s on 16 vCPUs (AMD EPYC)."]}}